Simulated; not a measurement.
{"formula": "Sr2AgAu3Ga4", "space_group": "P-4m2", "property": "plasma frequency and Fermi velocity", "method": {"name": "r²SCAN", "program": "The DFT code and BoltzTraP2 26.3.1", "known_error": "In our tests on 28 metals, its plasma frequencies missed the measured ones by 13% in the median and were mostly too high, most of all in the magnets Fe and FeSn, at 1.7 and 2.6 times the measured."}, "notes": ["BoltzTraP2 interpolated the bands from 654 irreducible k-points. The sums over the Fermi surface are at 300 K, without spin–orbit coupling. The plasma frequency is Drude's, unscreened. All electrons are taken to have one mean free path λ, which isn't calculated. Correlations that make electrons heavier are left out."], "values": {"plasma_frequency_eV": 4.96, "rms_fermi_velocity_1e5_m_per_s": 6.9, "resistivity_times_mean_free_path_1e-16_ohm_m2": 14.2, "lowest_plasma_frequency_eV": 3.23, "highest_plasma_frequency_eV": 5.62, "resistivity_times_mean_free_path_along_best_axis_1e-16_ohm_m2": 10.9, "resistivity_times_mean_free_path_along_worst_axis_1e-16_ohm_m2": 35.7}, "structure": {"cell": {"a": 4.487, "c": 10.633}, "sites": [["Sr", "2g", 0, 0.5, 0.2522], ["Ag", "1a", 0, 0, 0], ["Au", "1b", 0.5, 0.5, 0], ["Au", "2g", 0, 0.5, 0.6291], ["Ga", "1c", 0.5, 0.5, 0.5], ["Ga", "1d", 0, 0, 0.5], ["Ga", "2g", 0, 0.5, 0.8721]], "relaxed_in": "r²SCAN", "starting_structure": "a calculated one from the Alexandria database"}, "ground_state": {"method": "r²SCAN", "program": "dft", "energy_above_hull_meV_per_atom": 3, "magnetic_order": "none"}, "notes_on_the_results": {"notes": ["The plasma frequency is 5.62 eV in the ab plane and 3.23 along c, with a root mean square of 4.96. On their own k-mesh, these sums have 0.42 states per eV and atom at the Fermi level.", "The resistivity times λ is 10.9 × 10⁻¹⁶ Ω m² in the ab plane and 35.7 along c, with a harmonic mean of 14.2."]}, "run_times": {"this_property": ["r²SCAN single point with band energies (10 atoms, 216 k-points, bands at 50 k-points): 40 s on 4 vCPUs (AMD EPYC).", "r²SCAN single point with band energies, 6 runs (10 atoms, 216 k-points): from 18 s (bands at 105 k-points) to 46 s (bands at 320 k-points) on 16 vCPUs (AMD EPYC), summing to 3.3 min.", "BoltzTraP2, band interpolation and Boltzmann transport, 4 runs (10 atoms): from 6 s (7 bands, 50 irreducible k-points) to 12 s (8 bands, 654 irreducible k-points) on 4 vCPUs (AMD EPYC), summing to 35 s.", "Together these used 58 vCPU-minutes."]}}